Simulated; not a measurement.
{"formula": "Ca5ScZn6", "space_group": "Cmmm", "property": "relaxed structure and formation energy", "method": {"name": "r²SCAN", "program": "dft", "known_error": "On alloys and other crystals with few anions or none in our tests, it missed measured formation enthalpies by 0.05 eV per atom and volumes by 1.5% on average. Its competing phases and elements may have used any of our builds. Put on one zero, their energies agreed within 0.13 meV per atom in nine of ten, but about one magnetic run in fifty ended in another state."}, "notes": ["The hull is built from a list of measured and predicted phases of these elements, in the same method. Most of those were relaxed by a learned potential and then loosely by DFT, which in a few left the potential's cell as it was.", "In our tests the cohesive energies of 22 transition metals missed by 0.4 eV per atom on average, and a compound carries its elements' errors in proportion.", "The states at the Fermi level are averaged over about 0.1 eV.", "A label such as Ca1 counts that element's sites, in the structure's order.", "The formation energy is relative to fcc Ca, hcp Sc (ferromagnetic in r²SCAN, unlike the real metal; the moments lower that metal by about 40 meV per Sc atom) and hcp Zn.", "Our list of phases has no other structure of this formula, so none was compared."], "structure": {"cell": {"a": 5.051, "b": 15.341, "c": 7.183}, "sites": [["Ca", "2a", 0, 0, 0], ["Ca", "4i", 0, 0.3311, 0], ["Ca", "4j", 0, 0.331, 0.5], ["Sc", "2d", 0, 0, 0.5], ["Zn", "4l", 0, 0.5, 0.2846], ["Zn", "8n", 0, 0.1552, 0.266]], "relaxed_in": "r²SCAN", "before_relaxation": {"source": "a guess, made by putting other elements into a known structure and scaling its cell", "space_group": "Cmmm", "cell": {"a": 5.126, "b": 15.337, "c": 7.31}, "sites": [["Ca", "2a", 0, 0, 0], ["Ca", "4i", 0, 0.3328, 0], ["Ca", "4j", 0, 0.333, 0.5], ["Sc", "2d", 0, 0, 0.5], ["Zn", "4l", 0, 0.5, 0.2586], ["Zn", "8n", 0, 0.1638, 0.254]]}}, "values": {"formation_energy_eV_per_atom": -0.242, "energy_above_hull_meV_per_atom": 36, "cohesive_energy_eV_per_atom": 2.18, "band_gap_eV": 0.0, "states_at_fermi_level_per_eV_per_atom": 0.59, "unenhanced_sommerfeld_coefficient_mJ_per_K2_per_mol_of_atoms": 1.4, "density_g_per_cm3": 3.8, "volume_Å3_per_atom": 23.19, "magnetic_order": "none", "dimensions_of_bonding": 3, "is_polar": false, "nearest_neighbours_Å": {"Sc–Zn": 2.91, "Ca–Zn": 3.02}, "neighbours": {"Ca1": "8 Zn (4 at 3.05 and 4 at 3.25 Å), 2 Sc at 3.59 Å and 4 Ca at 3.62 Å", "Ca2": "8 Zn (4 at 3.17, 2 at 3.30 and 2 at 3.31 Å) and 6 Ca (2 at 3.54, 2 at 3.59 and 2 at 3.62 Å)", "Ca3": "8 Zn (2 at 3.02, 4 at 3.04 and 2 at 3.18 Å) and 4 Ca (2 at 3.54 and 2 at 3.59 Å)", "Sc": "8 Zn (4 at 2.91 and 4 at 2.96 Å) [cube]", "Zn1": "2 Sc at 2.96 Å, 6 Ca (2 at 3.02, 2 at 3.25 and 2 at 3.30 Å) and 1 Zn at 3.10 Å", "Zn2": "1 Sc at 2.91 Å and 7 Ca at 3.04 to 3.31 Å"}, "lowest_mixture_of_other_formulas": [{"formula": "CaZn", "space_group": "Pnma", "share_of_atoms": 0.833, "formation_energy_eV_per_atom": -0.252, "structure_is_by_analogy": true}, {"formula": "ScZn", "space_group": "Pm-3m", "share_of_atoms": 0.167, "formation_energy_eV_per_atom": -0.407, "structure_is_from": "the Materials Project"}], "energy_above_that_mixture_meV_per_atom": 36}, "notes_on_the_results": {"notes": ["DFT reaches this structure both by itself and after a learned potential has taken the relaxation's first steps. No distortion of lower symmetry was looked for, except any that an order of spins or orbitals brings, so the crystal may be unstable against one.", "No lower state came from starting with parallel spins."]}, "run_times": {"relaxation_and_ground_state": ["The learned potential PET-MAD, first guess at the structure, which DFT may not use (12 atoms): 12 s on 4 vCPUs (Intel Xeon).", "r²SCAN single point, 5 runs (12 atoms): from 11 s (144 k-points, light settings) to 25 s (144 k-points, spin-polarised, light settings) on 4 vCPUs (AMD EPYC), summing to 1.8 min.", "r²SCAN single point (12 atoms, 320 k-points): 9 s on 16 vCPUs (AMD EPYC).", "r²SCAN relaxation (12 atoms, 144 k-points, 5 steps): 12 s on 16 vCPUs (AMD EPYC).", "r²SCAN relaxation (12 atoms, 48 k-points, 5 steps): 19 s on 4 vCPUs (AMD EPYC).", "r²SCAN single point with band energies (12 atoms, 160 k-points, bands at 152 k-points): 18 s on 16 vCPUs (AMD EPYC).", "Together these used 20 vCPU-minutes."]}}